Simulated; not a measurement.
{"formula": "CaMn2O2(PO4)2", "space_group": "Fddd", "property": "magnetic ground state among collinear orders", "method": {"name": "r²SCAN+U (U = 1.7 eV on Mn)", "program": "dft", "known_error": "On oxides and halides with a U in our tests, it told rightly whether a magnet has a net moment or is an antiferromagnet in 158 of 184, missed measured ordered moments by 0.3 μB on average, and gave an order to 10 of 11 that really have none. Its competing phases and elements may have used any of our builds. Put on one zero, their energies agreed within 0.13 meV per atom in nine of ten, but about one magnetic run in fifty ended in another state."}, "notes": ["The moments are spins alone, and a site's is that within a sphere whose radius is about 0.4 of its atom's shortest bond.", "In our tests on oxides, the gap in r²SCAN with a U missed measured ones by 0.5 eV on average, and was about as often too wide as too narrow."], "caution": "Some of these results are doubtful; see the notes after them.", "structure": {"origin_choice": 2, "cell": {"a": 7.072, "b": 11.303, "c": 15.801}, "sites": [["Ca", "8a", 0.125, 0.125, 0.125], ["Mn", "16d", 0.5, 0.5, 0.5], ["P", "16g", 0.125, 0.125, 0.3351], ["O", "16g", 0.125, 0.125, 0.5401], ["O", "32h", 0.0481, 0.3667, 0.5265], ["O", "32h", 0.1133, 0.015, 0.8576]], "relaxed_in": "r²SCAN+U (U = 1.7 eV on Mn)", "starting_structure": "a calculated one from the Materials Project"}, "values": {"magnetic_order": "antiferromagnetic", "kind_of_order_is_decided_in_this_method": true, "net_moment_μB_per_formula_unit": 0.0, "site_moments_μB": {"Mn": [2.28, -2.28]}, "list_of_orders": [{"order": "the ground state's order (spins opposed in all of the Mn–Mn pairs at 3.33 Å and all at 4.33 Å)", "energy_meV_per_magnetic_atom": -68}, {"order": "spins opposed in all of the Mn–Mn pairs at 3.33 Å and none at 4.33 Å", "energy_meV_per_magnetic_atom": -68}, {"order": "spins opposed in half of the Mn–Mn pairs at 3.33 Å and all at 4.33 Å", "energy_meV_per_magnetic_atom": -42}, {"order": "spins opposed in half of the Mn–Mn pairs at 3.33 Å and none at 4.33 Å", "energy_meV_per_magnetic_atom": -40}, {"order": "parallel spins", "energy_meV_per_magnetic_atom": 0}]}, "ground_state": {"method": "r²SCAN+U", "program": "dft", "energy_above_hull_meV_per_atom": 90}, "notes_on_the_results": {"notes": ["By their coarse meshes of k-points, the list's energies can be several meV off.", "Spins are opposed in all of the Mn–Mn pairs at 3.33 Å and in all at 4.33 Å. The spins form alternating (011) layers, 2.3 Å apart.", "This is the lowest state found from 18 collinear starts. The list's distances and energies, per Mn, are from rougher runs with fewer k-points, on one structure close to the final one. With the two compared states relaxed and with the full k-points, this state lies 45 meV per Mn below parallel spins. The list leaves out further states, from −1.3 up. In the list, the state at 0 is a metal.", "The electrons with a U may settle in several states, and this is the lowest that a search found in this cell."]}}